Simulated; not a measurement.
{"formula": "Mg2AlTaN4", "space_group": "Pmn2_1", "property": "Seebeck coefficient against doping and temperature", "of": {"carriers": "electrons"}, "method": {"name": "Boltzmann equation at a constant relaxation time, on HSE06's bands with spin–orbit coupling, as our own script fitted them to its levels and r²SCAN's", "program": "The DFT code and BoltzTraP2 26.3.1", "known_error": "In our only tests with gaps over 1 eV in r²SCAN, on three oxides and TiCoSb, whose gaps reach 2.2 eV, it fell short of all 14 measured coefficients, typically by a third."}, "notes": ["BoltzTraP2 interpolated the bands from 235 k-points that symmetry leaves distinct, and misses further points near the edges by about 1 meV.", "Each mass is that of one parabolic band with as many electrons and the same conductivity or Seebeck coefficient.", "The values without an axis are for grains of all orientations side by side.", "While one sign of carrier conducts, the coefficient depends on how the relaxation time changes with energy, and not on its length. The second set of values has scattering in proportion to the density of states, which in doped crystals missed measurements by more, nearly always falling short, and sometimes had the wrong sign.", "Doping only moves the Fermi level in the static crystal's bands, which is crude at 10²¹ per cm³. Phonon drag and polarons are left out, and whether the crystal can be so doped or so heated isn't calculated.", "The remaining notes are on the crystal's structure and ground state.", "The gap in r²SCAN is typically 20 to 30% too narrow, by our tests."], "values": {"net_doping_per_cm3": [1e+18, 1e+19, 1e+20, 1e+21], "seebeck_coefficient_microvolt_per_K": {"300 K": [-485, -290, -127, -51], "600 K": [-604, -407, -225, -94], "900 K": [-676, -478, -287, -126]}, "seebeck_coefficient_with_scattering_by_density_of_states_microvolt_per_K": {"300 K": [-425, -231, -65, -32], "600 K": [-518, -321, -138, -52], "900 K": [-584, -387, -198, -73]}, "seebeck_coefficient_by_axis_microvolt_per_K": {"a": {"300 K": [-484, -290, -131, -55], "600 K": [-610, -414, -232, -102], "900 K": [-686, -488, -297, -135]}, "b": {"300 K": [-476, -281, -110, -27], "600 K": [-573, -376, -190, -66], "900 K": [-637, -440, -249, -102]}, "c": {"300 K": [-490, -296, -133, -55], "600 K": [-613, -417, -234, -95], "900 K": [-683, -486, -294, -126]}}, "conductivity_over_relaxation_time_1e18_per_ohm_m_s": {"300 K": [0.03, 0.3, 2.8, 20], "600 K": [0.026, 0.26, 2.5, 20], "900 K": [0.023, 0.23, 2.2, 19]}, "conductivity_over_relaxation_time_by_axis_1e18_per_ohm_m_s": {"a": {"300 K": [0.028, 0.28, 2.6, 20], "600 K": [0.025, 0.25, 2.4, 21], "900 K": [0.023, 0.23, 2.2, 20]}, "b": {"300 K": [0.022, 0.22, 1.9, 7.6], "600 K": [0.016, 0.16, 1.4, 7.5], "900 K": [0.012, 0.12, 1.1, 7.1]}, "c": {"300 K": [0.04, 0.4, 3.9, 33], "600 K": [0.037, 0.37, 3.6, 31], "900 K": [0.034, 0.34, 3.3, 30]}}, "fermi_level_above_the_conduction_band_bottom_eV": {"300 K": [-0.08, -0.02, 0.07, 0.25], "600 K": [-0.23, -0.1, 0.03, 0.24], "900 K": [-0.4, -0.22, -0.03, 0.22]}, "conductivity_mass_in_electron_masses": {"300 K": [0.94, 0.94, 1.0, 1.4], "600 K": [1.1, 1.1, 1.1, 1.4], "900 K": [1.2, 1.2, 1.3, 1.5]}, "seebeck_mass_in_electron_masses": {"300 K": [0.94, 0.94, 1.0, 1.7], "600 K": [1.2, 1.2, 1.3, 1.7], "900 K": [1.4, 1.4, 1.4, 1.6]}, "highest_power_factor_over_relaxation_time_1e10_W_per_m_K2_s": {"300 K": 5.8, "600 K": 18, "900 K": 31}, "doping_at_that_power_factor_per_cm3": {"300 K": 5e+20, "600 K": 7e+20, "900 K": 8e+20}, "seebeck_coefficient_at_that_power_factor_microvolt_per_K": {"300 K": -72, "600 K": -115, "900 K": -141}, "with_a_coefficient_of_at_least_100_microvolt_per_K": {"highest_power_factor_over_relaxation_time_1e10_W_per_m_K2_s": {"300 K": 4.9}, "doping_at_that_power_factor_per_cm3": {"300 K": 2e+20}, "seebeck_coefficient_at_that_power_factor_microvolt_per_K": {"300 K": -101}}, "gap_of_these_bands_eV": 4.59}, "structure": {"cell": {"a": 6.572, "b": 5.822, "c": 5.156}, "sites": [["Mg", "4b", 0.2498, 0.1669, 0], ["Al", "2a", 0, 0.3327, 0.4915], ["Ta", "2a", 0, 0.6586, 0.9934], ["N", "2a", 0, 0.3492, 0.1252], ["N", "2a", 0, 0.6388, 0.6194], ["N", "4b", 0.2466, 0.1827, 0.589]], "relaxed_in": "r²SCAN", "starting_structure": "a calculated one from the Alexandria database"}, "ground_state": {"method": "r²SCAN", "program": "dft", "energy_above_hull_meV_per_atom": 54, "magnetic_order": "none"}, "notes_on_the_results": {"notes": ["The bands are r²SCAN's, corrected by a fit to HSE06's own levels at 40 k-points. Near the edges the fit misses a point that is left out of it by about 8 meV, on average.", "The bands have a gap of 4.59 eV, against a gap of 3.86 eV in r²SCAN with spin–orbit coupling.", "Within 0.3 eV of their bottom, the conduction bands have minima at a point near k = (0, 0.32, 0) (2 valleys, in one spin–orbit branch) and at a point near k = (0, 0.27, 0) (2 valleys, in one spin–orbit branch, 0.13 eV higher). Here k is in the reciprocal axes of the conventional cell. Valleys with a barrier of under 15 meV between them count as one. Where the coupling parts the spins, a valley that is named for a point may lie beside it.", "The highest power factor is sought among the dopings of 10¹⁷ to 10²¹ per cm³ that give the coefficient the carriers' own sign, and leave the Fermi level within 0.5 eV of the gap. At 300 K its coefficient is under 100 μV/K in size, so the carriers' own conduction of heat would leave a poor thermoelectric."]}, "run_times": {"this_property": ["r²SCAN+SOC single point with band energies, 7 runs (16 atoms, 48 k-points): from 7 s (bands at 10 k-points) to 49 s (bands at 82 k-points) on 16 vCPUs, summing to 3.2 min.", "Gaussian-process model of a hybrid's correction to the bands, 3 runs: 1 to 3 s each on 4 vCPUs (AMD EPYC), summing to 6 s.", "HSE06+SOC single point with band energies, 2 runs (16 atoms, 24 k-points, light settings): 1.7 min (bands at 12 k-points) and 7.3 min (bands at 18 k-points) on 16 vCPUs.", "BoltzTraP2, band interpolation and Boltzmann transport (16 atoms, 28 bands, 235 irreducible k-points): 7 s on 4 vCPUs (AMD EPYC).", "BoltzTraP2, band interpolation and search for valleys (16 atoms, 28 bands, 235 irreducible k-points): 3 s on 4 vCPUs (AMD EPYC).", "Together these used 3.3 vCPU-hours."]}}